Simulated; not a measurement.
{"conductor": "Cu (fcc)", "space_group": "Fm-3m (225)", "shape": "a free-standing wire along [100]", "atoms_in_the_bare_cut's_repeat": "Cu9", "nominal_diameter_nm_at_r²SCAN's_lattice": 0.61, "series": ["The wires of Cu (fcc) along [100]"], "about": "The ballistic conductance counts the channels that are open along the current, with the atoms at rest. It's the most that this perfect periodic structure could pass, with ideal contacts, and isn't a resistivity: a real line conducts far less once it's longer than a mean free path, and roughness can scatter its surface's states most.", "method": "Plane-wave PAW DFT in VASP, in r²SCAN, PBEsol and RPBE, at 450 eV, with the datasets Cu, about 11 Å of vacuum and no dipole correction. The structure is r²SCAN's, and in PBEsol and RPBE it's scaled evenly to that method's own bulk volume, without being relaxed again. The self-consistent run, which gives the work function, has a Gaussian smearing of 0.06 eV, and k-points that span 60 Å or more. In its fixed potential we took the bands and their slopes at 83 k-points in r²SCAN, on a mesh that is 6 times as fine near the Fermi level. Our own script then continued each level linearly across its cell of that mesh, found the chemical potential at 300 K, and averaged the number of open channels over the electrons' energies. The bulk's values are calculated likewise, along the same direction. The nominal diameter and cross-section are those of a cylinder that holds the conductor's atoms at the bulk's mean volume for an atom. The excess energy is at 0 K, over as much of the bulk crystal as its atoms make. 1 fΩ m² is 10⁻¹⁵ Ω m², and one quantum is 77.5 µS.", "structure_found_by": "Of the round cuts of about this diameter through the crystal, we took the one that breaks the fewest bonds for its girth, by a count of bonds and not by DFT. It keeps r²SCAN's bulk lattice along its axis, in the shortest repeat. PBEsol relaxed all its atoms, both as cut and from a shaken start with no symmetry. The shaken one ended no lower, to within 5 meV, so r²SCAN then relaxed the other. Longer repeats and other packings weren't searched, so it needn't be the lowest form, and a real wire might reconstruct or break up. r²SCAN's relaxation has 0.1 eV of smearing, and k-points that span 40 Å or more. With those it also tried a start with parallel moments and one with mixed signs. No moment of 0.1 μB stayed that lowers the cell by 3 meV, so the final runs start with no spin. r²SCAN was also searched again with its final run's settings, from parallel and mixed moments, and the lowest settled state is taken if it's over 3 meV lower, in that method alone and with no further relaxation.", "tests": "Our sums gave free electrons' exact conductance within 1% in one, two and three dimensions, but they can miscount at a node or a small gap, usually upwards, unless the mesh there is very fine. Several metals' bulk conductances are within about 1% of those that a second code, our DFT code, gave by another method, and CoSi's and CuAl2's within 3%. A finer mesh moved most tested bulks' by at most about 1%. In six wires, of Cu, Ru, Mo, NiAl, CoSi and NbAs, a cutoff of 600 eV, 5 Å more vacuum or denser k-points in the self-consistent run moved r²SCAN's conductance by at most 1.3%, its excess energy by 0.2% and its work function by 0.09 eV (2%). Two other settings matter more. ", "lab_check": "The conductance hasn't been checked against measurements. The work functions missed our check, on 24 clean faces of ten elements, in films of 1.5 nm or more, against Derry, Kern and Worth's recommended values (as arXiv:1902.07811 quotes them). On average r²SCAN's were 0.28 eV (5.9%) off, PBEsol's 0.20 eV (4.2%) and RPBE's 0.41 eV (8.7%), mostly too low, where our mark was 5%. Their changes between faces were 38 to 43% off, against a mark of 35%, though about 89% had the right sign.", "results": {"r²SCAN": {"ballistic_conductance_along": {"[100]": {"in_quanta_of_2e2_over_h": 5.49, "per_area_of_the_cross_section_per_fOhm_m2": 1.48, "the_bulk's_per_fOhm_m2": 1.11, "over_the_bulk's": 1.34, "quanta_with_the_chemical_potential_shifted_by_eV": {"-0.2": 3.34, "-0.1": 4.82, "+0.1": 5.98, "+0.2": 6.01}, "conductivity_over_the_bulk's_if_all_states_had_one_lifetime": 1.11}}, "density_of_states_at_the_chemical_potential_per_eV_and_atom_of_the_conductor": 0.586, "the_bulk's_density_of_states": 0.282, "work_function_eV": 4.26, "excess_energy_eV_per_atom": 0.949, "excess_energy_per_nominal_surface_J_m2": 2.01}, "PBEsol": {"lengths_scaled_by": 0.9966, "ballistic_conductance_along": {"[100]": {"in_quanta_of_2e2_over_h": 5.57, "per_area_of_the_cross_section_per_fOhm_m2": 1.51, "the_bulk's_per_fOhm_m2": 1.12, "over_the_bulk's": 1.35, "quanta_with_the_chemical_potential_shifted_by_eV": {"-0.2": 3.16, "-0.1": 4.61, "+0.1": 5.98, "+0.2": 6.01}, "conductivity_over_the_bulk's_if_all_states_had_one_lifetime": 1.1}}, "density_of_states_at_the_chemical_potential_per_eV_and_atom_of_the_conductor": 0.631, "the_bulk's_density_of_states": 0.295, "work_function_eV": 4.38, "excess_energy_eV_per_atom": 0.977, "excess_energy_per_nominal_surface_J_m2": 2.09}, "RPBE": {"lengths_scaled_by": 1.0272, "ballistic_conductance_along": {"[100]": {"in_quanta_of_2e2_over_h": 5.53, "per_area_of_the_cross_section_per_fOhm_m2": 1.41, "the_bulk's_per_fOhm_m2": 1.05, "over_the_bulk's": 1.34, "quanta_with_the_chemical_potential_shifted_by_eV": {"-0.2": 3.31, "-0.1": 4.82, "+0.1": 5.98, "+0.2": 6.01}, "conductivity_over_the_bulk's_if_all_states_had_one_lifetime": 1.12}}, "density_of_states_at_the_chemical_potential_per_eV_and_atom_of_the_conductor": 0.641, "the_bulk's_density_of_states": 0.309, "work_function_eV": 4.09, "excess_energy_eV_per_atom": 0.712, "excess_energy_per_nominal_surface_J_m2": 1.43}}, "agreement_on_the_conductance_per_area": {"[100]": {"range_across_methods_as_percent_of_their_mean": 7, "it_is": "above the bulk's in every method"}}, "inside_the_wire": {"about": "In r²SCAN. The shares of the conductance along [100] weigh each state by its projections on the atoms' spheres, which favour d orbitals.", "a_bond_joins_atoms_of_the_ideal_cut_within_A": 3.03, "percent_of_the_bulk's_bonds_lost": 41, "mean_change_in_a_bond's_length_percent": -2.1, "widest_distance_across_between_nuclei_A": 4.8, "percent_of_atoms_that_lost_a_bond": 89, "percent_of_the_conductance_on_those": 86}, "structure_in_r²SCAN": {"repeat_A": [[3.5756, 0.0, 0.0]], "currents'_directions": {"[100]": [1.0, 0.0, 0.0]}, "atoms_A": [["Cu", 0.0, 4.025, 6.972], ["Cu", 1.788, 5.277, 5.716], ["Cu", 1.788, 2.773, 8.227], ["Cu", 1.788, 5.276, 8.228], ["Cu", 1.788, 2.774, 5.715], ["Cu", 0.0, 6.419, 6.971], ["Cu", 0.0, 4.026, 4.577], ["Cu", 0.0, 4.024, 9.366], ["Cu", 0.0, 1.631, 6.972]]}, "run_times": ["r²SCAN relaxation of a bulk crystal, in VASP (1 atoms): 18 s on 16 vCPUs (AMD EPYC).", "r²SCAN bands of a bulk crystal, in VASP (1 atoms): 175 s on 16 vCPUs (AMD EPYC).", "PBEsol relaxation of a bulk crystal, in VASP, 2 runs (1 atoms): 5 to 10 s each on 16 vCPUs (AMD EPYC).", "PBEsol bands of a bulk crystal, in VASP (1 atoms): 83 s on 16 vCPUs (AMD EPYC).", "RPBE relaxation of a bulk crystal, in VASP, 2 runs (1 atoms): 6 to 14 s each on 16 vCPUs (AMD EPYC).", "RPBE bands of a bulk crystal, in VASP (1 atoms): 78 s on 16 vCPUs (AMD EPYC).", "PBEsol relaxation of a wire, in VASP, 2 runs (9 atoms): 69 to 91 s each on 16 vCPUs (AMD EPYC).", "r²SCAN relaxation of a wire, in VASP (9 atoms): 154 s on 16 vCPUs (AMD EPYC).", "r²SCAN single point of a wire, in VASP, 4 runs (9 atoms): 197 to 279 s each on 16 vCPUs (AMD EPYC, Intel Xeon).", "r²SCAN bands of a wire, in VASP (9 atoms): 409 s on 16 vCPUs (AMD EPYC).", "r²SCAN single point of a bulk crystal, in VASP (1 atoms): 35 s on 16 vCPUs (AMD EPYC).", "PBEsol bands of a wire, in VASP (9 atoms): 538 s on 16 vCPUs (AMD EPYC).", "PBEsol single point of a bulk crystal, in VASP (1 atoms): 22 s on 16 vCPUs (AMD EPYC).", "RPBE bands of a wire, in VASP (9 atoms): 374 s on 16 vCPUs (AMD EPYC).", "RPBE single point of a bulk crystal, in VASP (1 atoms): 20 s on 16 vCPUs (AMD EPYC)."]}